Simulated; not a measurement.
{"material": "amorphous Hf₆₃Si₃₁Al₆ oxide", "family": "amorphous high-κ oxides", "design": {"base": "Hf", "second": "Si", "second_percent": 31, "third": "Al", "third_percent": 6, "fourth": null, "fourth_percent": 0, "nitrogen": 0}, "nominal_atomic_percent": {"Al": 2.02, "Hf": 21.21, "O": 66.33, "Si": 10.44}, "method": "One cell of this glass, which learned potentials quenched from the melt and DFT then relaxed. One cell's values scatter about the glass's. Springs kept the hot anions from pairing. So fast a quench leaves more disorder than a real glass has, and the composition may really crystallise or unmix. VASP then calculated the cells in r²SCAN+rVV10 at one k-point, without spin. A cell counts as relaxed if no force is over 0.15 eV/Å. A learned potential proposes how the ions follow a strain or a field, and directions in which it slides are pinned. That can leave one cell's modulus a fifth too high. The moduli are Voigt's averages, an upper bound. Neighbours are counted within 1.32 times the cation's usual distance to its three nearest anions, and their means are over the cations. The mean bond length averages each kind of bond's median. The formation energy is from the elements' crystals and molecules, whose runs had their own cutoff and k-meshes, with no correction. The electrons' responses are plain r²SCAN's. The spectrum is of independent electrons on a finer mesh, with the empty bands raised by HSE06's shift. Tauc's line is fitted where α is 30,000 to 200,000 per cm, and no gap is given where it ends well below the cells' lowest transitions. The index is at 633 nm, from ε∞ in a finite field, with that spectrum's dispersion.", "check_against_measurements": {"summary": "Against measurements on dense films and bulk glasses of oxides and oxynitrides, this method's mean error, and its root-mean-square error in a change, were: density 1% low and 5% (45 cases); Young's modulus 18% low and 21% (29 cases); index 1% high and 3% (34 cases); dielectric constant κ 3% low and 37% (76 cases); Tauc gap 13% low and 23% (31 cases, and 1 with no value). Over amorphous materials of all sorts, they were 1% high and 2% for 50 bond lengths, and 1% high and 13% for 53 coordination numbers. No formation energy or thermal conductivity was compared.", "properties": {"density": {"bar": "met", "least_change_taken_as_resolved": "12%"}, "Young's modulus": {"bar": "missed, with an error in a change of 21% (23% among films), against a bar of 11% and 64% for predicting no change", "least_change_taken_as_resolved": "26%"}, "refractive index": {"bar": "missed, with an error in a change of 4.1% among films, against a bar of 3.5% and 19% for predicting no change", "least_change_taken_as_resolved": "7%"}, "dielectric constant κ": {"bar": "missed, with an error in a change of 37% (45% among films), against a bar of 15% and 90% for predicting no change", "least_change_taken_as_resolved": "57%"}, "Tauc gap": {"bar": "missed, with an error in a change of 23%, against a bar of 9% and 39% for predicting no change", "least_change_taken_as_resolved": "26%"}, "mean bond length": {"bar": "missed, with an error in a change of 2.7% among films, against a bar of 2% and 22% for predicting no change", "least_change_taken_as_resolved": "4%"}, "mean coordination number": {"bar": "missed, with an error in a change of 13% (15% among films), against a bar of 10% and 69% for predicting no change", "least_change_taken_as_resolved": "17%"}}}, "atoms_in_the_cell": {"Al": 2, "Hf": 21, "O": 67, "Si": 11}, "density_g_per_cm3": 6.702, "youngs_modulus_gpa": 85.054, "mean_coordination": 5.235, "mean_bond_length_angstrom": 1.971, "formation_energy_ev_per_atom": -3.399, "bulk_modulus_gpa": 73.992, "shear_modulus_gpa": 32.503, "failures": [], "structure_from_the_learned_potential": {"cubic_cell_side_angstrom": 10.894, "positions_angstrom": {"Al": [[2.159, 6.541, 4.857], [8.738, 2.025, 10.236]], "Hf": [[4.73, 3.767, 1.746], [6.927, 10.144, 4.141], [3.345, 9.767, 8.122], [8.427, 8.374, 1.65], [5.374, 7.193, 2.83], [1.351, 7.915, 1.916], [8.831, 3.926, 7.798], [5.839, 3.086, 6.463], [1.153, 0.959, 2.922], [0.253, 1.718, 5.84], [1.9, 6.755, 9.568], [5.314, 5.834, 8.193], [2.952, 3.67, 8.113], [0.735, 1.004, 8.762], [5.71, 0.341, 10.211], [10.416, 4.552, 4.425], [8.158, 0.284, 7.558], [1.055, 9.177, 5.781], [9.23, 7.39, 7.657], [7.801, 5.749, 10.725], [4.132, 10.063, 2.316]], "O": [[8.135, 0.65, 3.435], [3.874, 6.763, 4.717], [7.576, 2.218, 7.196], [1.277, 8.487, 10.716], [7.012, 6.0, 3.954], [9.959, 2.461, 9.018], [1.989, 2.465, 9.597], [1.281, 5.132, 5.477], [1.377, 4.916, 8.121], [1.651, 2.252, 7.132], [7.665, 0.772, 9.516], [3.564, 8.12, 2.198], [8.229, 10.245, 1.213], [8.133, 9.122, 8.357], [6.276, 9.355, 10.369], [3.231, 3.856, 0.439], [3.01, 0.381, 3.73], [0.297, 7.044, 8.411], [8.543, 7.824, 10.529], [1.896, 1.747, 1.287], [5.097, 2.932, 8.657], [5.849, 4.924, 10.288], [1.256, 6.219, 0.606], [0.034, 0.021, 10.379], [6.947, 6.894, 1.411], [4.274, 4.443, 6.804], [4.035, 2.72, 3.249], [0.579, 2.56, 4.033], [5.966, 9.187, 2.342], [7.899, 7.185, 6.189], [8.858, 5.645, 8.945], [1.431, 7.93, 4.01], [7.166, 10.54, 6.032], [10.042, 5.595, 6.726], [1.818, 10.036, 1.599], [5.377, 0.444, 3.601], [4.423, 5.576, 2.313], [4.346, 0.074, 0.685], [4.449, 1.749, 5.746], [9.604, 6.367, 4.272], [6.391, 3.574, 4.663], [6.713, 4.123, 2.033], [3.525, 5.444, 9.103], [6.657, 7.04, 9.192], [9.877, 3.224, 6.112], [0.61, 10.872, 4.79], [0.547, 5.146, 2.751], [4.898, 0.019, 8.477], [8.768, 3.895, 3.61], [3.372, 9.15, 6.083], [5.699, 2.334, 0.197], [8.095, 8.407, 3.763], [10.332, 8.121, 1.948], [9.473, 5.417, 0.865], [6.868, 4.683, 7.419], [8.782, 1.914, 1.037], [10.401, 0.272, 2.275], [5.557, 8.509, 4.654], [0.524, 3.761, 0.408], [7.718, 3.451, 9.774], [5.015, 7.391, 7.059], [10.099, 0.6, 7.243], [10.235, 8.61, 6.436], [2.373, 10.722, 9.74], [1.718, 7.195, 6.484], [3.24, 8.088, 9.053], [1.52, 10.393, 7.421]], "Si": [[7.251, 4.34, 3.53], [8.199, 6.998, 4.633], [0.745, 5.925, 7.004], [7.319, 8.461, 9.614], [1.927, 2.963, 0.272], [1.368, 10.099, 10.867], [6.055, 3.362, 9.905], [4.22, 1.435, 4.194], [4.45, 7.966, 5.684], [8.871, 0.633, 1.993], [0.132, 5.114, 1.194]]}}, "structure_relaxed_by_dft": {"cubic_cell_side_angstrom": 10.87, "positions_angstrom": {"Al": [[2.164, 6.511, 4.865], [8.717, 2.026, 10.222]], "Hf": [[4.739, 3.771, 1.71], [6.924, 10.132, 4.117], [3.349, 9.741, 8.098], [8.419, 8.38, 1.628], [5.371, 7.187, 2.825], [1.367, 7.873, 1.92], [8.812, 3.921, 7.793], [5.846, 3.1, 6.416], [1.14, 0.955, 2.916], [0.221, 1.695, 5.82], [1.9, 6.718, 9.544], [5.289, 5.823, 8.171], [2.937, 3.643, 8.052], [0.727, 0.988, 8.735], [5.706, 0.326, 10.217], [10.404, 4.534, 4.43], [8.11, 0.276, 7.548], [1.045, 9.149, 5.765], [9.183, 7.369, 7.666], [7.77, 5.703, 10.741], [4.107, 10.039, 2.33]], "O": [[8.125, 0.708, 3.468], [3.88, 6.733, 4.734], [7.551, 2.209, 7.172], [1.321, 8.453, 10.7], [7.019, 5.998, 3.924], [9.937, 2.449, 9.003], [1.991, 2.455, 9.559], [1.287, 5.105, 5.496], [1.363, 4.898, 8.123], [1.63, 2.244, 7.099], [7.646, 0.771, 9.512], [3.555, 8.092, 2.2], [8.155, 10.267, 1.245], [8.092, 9.11, 8.347], [6.254, 9.307, 10.382], [3.216, 3.854, 0.437], [2.991, 0.393, 3.737], [0.279, 7.021, 8.408], [8.543, 7.804, 10.498], [1.886, 1.716, 1.261], [5.075, 2.921, 8.609], [5.809, 4.902, 10.266], [1.249, 6.192, 0.597], [0.028, 10.869, 10.353], [6.944, 6.898, 1.403], [4.281, 4.453, 6.777], [4.039, 2.716, 3.208], [0.575, 2.559, 4.02], [5.948, 9.171, 2.341], [7.881, 7.171, 6.175], [8.848, 5.612, 8.955], [1.441, 7.9, 4.01], [7.132, 10.502, 6.013], [10.003, 5.577, 6.718], [1.808, 10.004, 1.615], [5.359, 0.441, 3.605], [4.421, 5.564, 2.307], [4.319, 0.079, 0.696], [4.422, 1.783, 5.736], [9.61, 6.359, 4.271], [6.381, 3.576, 4.599], [6.74, 4.17, 1.959], [3.508, 5.408, 9.071], [6.658, 7.0, 9.175], [9.842, 3.218, 6.088], [0.582, 10.835, 4.762], [0.58, 5.144, 2.758], [4.926, 10.865, 8.466], [8.773, 3.888, 3.574], [3.363, 9.128, 6.057], [5.678, 2.328, 0.193], [8.093, 8.4, 3.744], [10.321, 8.12, 1.937], [9.457, 5.408, 0.891], [6.858, 4.68, 7.39], [8.735, 1.957, 1.051], [10.362, 0.283, 2.248], [5.559, 8.491, 4.637], [0.512, 3.732, 0.414], [7.688, 3.438, 9.742], [5.037, 7.415, 7.063], [10.052, 0.583, 7.231], [10.209, 8.58, 6.449], [2.373, 10.688, 9.709], [1.709, 7.181, 6.486], [3.238, 8.055, 9.009], [1.518, 10.372, 7.39]], "Si": [[7.258, 4.349, 3.478], [8.202, 6.996, 4.617], [0.728, 5.915, 7.01], [7.295, 8.428, 9.605], [1.925, 2.945, 0.261], [1.374, 10.069, 10.852], [6.027, 3.345, 9.86], [4.205, 1.447, 4.182], [4.46, 7.953, 5.678], [8.833, 0.676, 2.01], [0.139, 5.093, 1.202]]}}, "run_times": ["melt and quench on the learned potential PET-MAD-S 1.6 (with VASP's single points, to correct its pressure), 6 runs (98 to 101 atoms): 4,834 to 5,392 s each on 4 vCPUs (AMD EPYC).", "r²SCAN+rVV10 relaxation in VASP, 6 runs (98 to 101 atoms): 400 to 547 s each on 16 vCPUs (AMD EPYC).", "r²SCAN response to a field in VASP, 4 runs (98 to 101 atoms): 1,226 to 2,034 s each on 16 vCPUs (AMD EPYC, Intel Xeon).", "r²SCAN response to a field in VASP (again, by damped steps, as the Born charges had missed their sum rule) (98 atoms): 2,363 s on 16 vCPUs (AMD EPYC).", "r²SCAN+rVV10 force constants in VASP, 4 runs (98 to 101 atoms): 669 to 955 s each on 16 vCPUs (AMD EPYC).", "r²SCAN+rVV10 elastic constants in VASP, 6 runs (98 to 101 atoms): 675 to 1,462 s each on 16 vCPUs (AMD EPYC, Intel Xeon).", "HSE06 levels in VASP, 4 runs (98 to 101 atoms): 233 to 296 s each on 16 vCPUs (AMD EPYC, Intel Xeon).", "r²SCAN optical spectrum in VASP, 4 runs (98 to 101 atoms): 383 to 879 s each on 16 vCPUs (AMD EPYC, Intel Xeon)."]}